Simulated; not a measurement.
{"material": "Sr₀.₅Pb₀.₅Zr₀.₇₅Ti₀.₂₅O₃/LaLuO₃ on Sr₀.₅Pb₀.₅Zr₀.₇₅Ti₀.₂₅O₃(001)", "family": "junctions of perovskite oxides", "design": {"substrate": "Sr0.5Pb0.5Zr0.75Ti0.25O3", "face": "001", "first": "Sr0.5Pb0.5Zr0.75Ti0.25O3", "second": "LaLuO3"}, "junction": "Sr₀.₅Pb₀.₅Zr₀.₇₅Ti₀.₂₅O₃/LaLuO₃ on Sr₀.₅Pb₀.₅Zr₀.₇₅Ti₀.₂₅O₃(001)", "structure": "perovskite", "substrate": "Sr₀.₅Pb₀.₅Zr₀.₇₅Ti₀.₂₅O₃", "face": "(001)", "method": {"program": "dft", "version": "0.2.0 for most permittivities and relaxations of superlattices", "settings": "PAW at 520 eV. Each layer is relaxed in r²SCAN as a strained bulk crystal. Its band edges are those of a dielectric-dependent hybrid, which is PBE0 with its share of exact exchange set once to the inverse of the layer's electronic permittivity in r²SCAN. r²SCAN adds the shifts from a finer k-mesh and from spin–orbit coupling. The potentials at the atoms of an r²SCAN superlattice line up the two layers, whose middles are held while the interfaces relax, and the barriers are the mean of its two interfaces'."}, "check_against_measurements": {"summary": "The barrier for holes was compared with five measured junctions (Schafranek et al., 2011; Treske et al., 2015; Baniecki et al., 2017; Kim et al., 2019; Hoffmann et al., 2026), which are too few for a verdict. Two of the five are photoemission values that their authors think 0.3 and 0.4 eV too small, and two more junctions were left out since laboratories disagree. Its mean error was 0.58 eV in a value, more than the measured values' mean size of 0.34 eV, and 0.43 eV in a change between two junctions, which beats predicting no change (0.73 eV) only through one of the five. Two barriers calculated as 1.1 eV were measured as 0.16 and 0.30 eV, and one calculated as −0.54 eV as 0.15 eV. HSE06, which hadn't been chosen beforehand, did better on the same five, with 0.37 eV in a value and 0.16 eV in a change. The barrier for electrons did worse than predicting no change, with a mean error of 1.2 eV on six junctions, whose values were derived from valence offsets and gaps, or from tunnelling fits that their authors call underestimates (Kim et al., 2017 and 2019; Cho et al., 2021). Alloys and the gaps are unchecked.", "properties": {"barrier for holes": {"bar": "missed, with too few cases, an error in a change of 0.43 eV, against a bar of 0.35 and 0.73 for predicting no change, and an error in a value of 0.58 eV, against a bar of 0.17", "least_change_taken_as_resolved": "0.75 eV"}}, "failed": {"barrier for electrons": "an error in a change of 0.83 eV, against a bar of 0.13 and 0.27 for predicting no change"}}, "warnings": "An alloy is one small ordered cell, the interfaces are undoped, and the atoms don't vibrate. Whether a layer could be grown, or would relax its strain, separate or take another structure, is untested. Each bulk layer keeps a centre of inversion, so a ferroelectric is calculated unpolarised. The superlattice's free planes can polarise. In five junctions with a titanate, barring their moves in the plane changed the r²SCAN line-up by up to 0.05 eV. Relaxed in the DFT code's r²SCAN, eleven alloys' lattice constants lay from 0.1% below to 0.8% above the interpolated ones, so an alloy's strains can be out by that much. Two B cations in equal amounts are in rock-salt order, whose gap may be far from a random alloy's. The layers share an AO plane at one interface and a BO₂ plane at the other, and the barriers are the mean of the two. Those planes leave no charge even where the cations' valences differ, so any electron gas is left out.", "definitions": "The barrier for electrons is the second layer's conduction edge less the first's, and that for holes is the first's valence edge less the second's. Of the four methods, the last is the result, and the only one that the check against measurements speaks of. The substrate only sets the lattice in the plane. Strain is positive under tension, against a lattice that in an alloy is interpolated linearly between calculated ones.", "barriers_from_the_first_layer_into_the_second_eV": {"r²SCAN": {"electrons": 2.451, "holes": -0.228}, "HSE06": {"electrons": 2.694, "holes": 0.383}, "dielectric-dependent hybrid": {"electrons": 2.823, "holes": 0.548}, "that hybrid with spin–orbit coupling": {"electrons": 2.848, "holes": 0.338}}, "calculated_alignment": "straddling (type I)", "layers": [{"material": "Sr₀.₅Pb₀.₅Zr₀.₇₅Ti₀.₂₅O₃", "is_an_ordered_model_of_an_alloy": true, "strains_along_the_cell_vectors_in_the_plane_percent": [0.0, 0.0], "principal_strains_in_the_plane_percent": [0.0, 0.0], "strain_along_the_growth_percent": 0.17, "mean_bonds_A": {"Zr–O": 2.096, "Ti–O": 1.991}, "mean_B_O_B_angles_degrees": {"in the plane": 159.7, "across the plane": 160.6}, "electronic_permittivity_r2scan": 5.37, "share_of_exact_exchange": 0.186, "orbitals_of_the_edges_r2scan": {"valence": {"O 2p": 0.77, "Pb 6s": 0.223}, "conduction": {"O 2p": 0.017, "Zr 4d": 0.247, "Ti 3d": 0.712, "Pb 6p": 0.017}}, "gap_eV": {"r²SCAN": 2.361, "HSE06": 3.209, "dielectric-dependent hybrid": 3.419, "that hybrid with spin–orbit coupling": 3.391}, "structure_before_relaxing_A": {"symbols": ["O", "O", "O", "O", "O", "O", "O", "O", "O", "O", "O", "O", "Zr", "Zr", "Zr", "Ti", "Sr", "Pb", "Sr", "Pb"], "cell": [[5.758, 0.0, 0.0], [0.0, 5.758, 0.0], [0.0, 0.0, 8.143]], "positions": [[1.29555, 1.58345, -0.203576], [4.17455, 1.29555, 0.203576], [1.58345, 4.46245, -0.203576], [4.46245, 4.17455, 0.203576], [0.287899, 0.0, 2.03575], [2.591101, 2.879, 2.03575], [1.29555, 1.58345, 4.275076], [4.17455, 1.29555, 3.867924], [1.58345, 4.46245, 4.275076], [4.46245, 4.17455, 3.867924], [-0.287899, 0.0, 6.10725], [3.166899, 2.879, 6.10725], [0.0, 0.0, 0.0], [2.879, 2.879, 0.0], [0.0, 0.0, 4.0715], [2.879, 2.879, 4.0715], [2.879, 0.0, 2.03575], [0.0, 2.879, 2.03575], [2.879, 0.0, 6.10725], [0.0, 2.879, 6.10725]]}, "structure_after_relaxing_A": {"symbols": ["O", "O", "O", "O", "O", "O", "O", "O", "O", "O", "O", "O", "Zr", "Zr", "Zr", "Ti", "Sr", "Pb", "Sr", "Pb"], "cell": [[5.758, 0.0, 0.0], [0.0, 5.758, 0.0], [0.016797, -0.002396, 8.156946]], "positions": [[1.214703, 1.682986, 7.838579], [4.033792, 1.160205, 0.211204], [1.741005, 4.5954, 7.945742], [4.560094, 4.072619, 0.318367], [0.367661, 0.076068, 2.047696], [2.558498, 2.890061, 2.114916], [1.434845, 1.541369, 4.356599], [4.182298, 1.383284, 3.868003], [1.592499, 4.372321, 4.288943], [4.339952, 4.214236, 3.800347], [5.407136, -0.078463, 6.10925], [3.216299, 2.865543, 6.042029], [-0.0, 0.0, 0.0], [2.879, 2.879, 0.0], [0.008398, -0.001198, 4.078473], [2.887398, 2.877802, 4.078473], [2.893771, -0.109362, 2.096063], [-0.026088, 2.825321, 2.114167], [2.881026, 0.106966, 6.060883], [0.042885, 2.930283, 6.042779]]}}, {"material": "LaLuO₃", "is_an_ordered_model_of_an_alloy": false, "strains_along_the_cell_vectors_in_the_plane_percent": [-2.65, -2.65], "principal_strains_in_the_plane_percent": [-2.65, -2.65], "strain_along_the_growth_percent": 2.66, "mean_bonds_A": {"Lu–O": 2.191}, "warning": "The spin–orbit shift of a valence edge with Lu 4f in it is r²SCAN's, and is too large. In LaLuO₃ the DFT code gives 0.21 eV in r²SCAN, and 0.04 eV in the hybrid itself.", "mean_B_O_B_angles_degrees": {"in the plane": 141.4, "across the plane": 143.7}, "electronic_permittivity_r2scan": 4.39, "share_of_exact_exchange": 0.228, "orbitals_of_the_edges_r2scan": {"valence": {"O 2p": 0.645, "Lu 5p": 0.007, "Lu 4f": 0.309, "La 5d": 0.025, "La 4f": 0.007}, "conduction": {"O 2p": 0.02, "Lu 5d": 0.317, "La 5d": 0.13, "La 4f": 0.532}}, "gap_eV": {"r²SCAN": 4.585, "HSE06": 6.286, "dielectric-dependent hybrid": 6.789, "that hybrid with spin–orbit coupling": 6.577}, "structure_before_relaxing_A": {"symbols": ["O", "O", "O", "O", "O", "O", "O", "O", "O", "O", "O", "O", "Lu", "Lu", "Lu", "Lu", "La", "La", "La", "La"], "cell": [[5.758, 0.0, 0.0], [0.0, 5.758, 0.0], [0.0, 0.0, 8.501113]], "positions": [[1.29555, 1.58345, -0.21253], [4.17455, 1.29555, 0.21253], [1.58345, 4.46245, -0.21253], [4.46245, 4.17455, 0.21253], [0.287897, 0.0, 2.125278], [2.591103, 2.879, 2.125278], [1.29555, 1.58345, 4.463086], [4.17455, 1.29555, 4.038027], [1.58345, 4.46245, 4.463086], [4.46245, 4.17455, 4.038027], [-0.287897, 0.0, 6.375835], [3.166897, 2.879, 6.375835], [0.0, 0.0, 0.0], [2.879, 2.879, 0.0], [0.0, 0.0, 4.250557], [2.879, 2.879, 4.250557], [2.879, 0.0, 2.125278], [0.0, 2.879, 2.125278], [2.879, 0.0, 6.375835], [0.0, 2.879, 6.375835]]}, "structure_after_relaxing_A": {"symbols": ["O", "O", "O", "O", "O", "O", "O", "O", "O", "O", "O", "O", "Lu", "Lu", "Lu", "Lu", "La", "La", "La", "La"], "cell": [[5.758, 0.0, 0.0], [0.0, 5.758, 0.0], [0.0, 0.0, 8.587819]], "positions": [[1.132157, 1.747548, 8.023078], [4.011157, 1.131452, 0.564742], [1.746843, 4.626548, 8.023078], [4.625843, 4.010452, 0.564742], [0.660116, 0.241511, 2.146955], [2.218884, 3.120511, 2.146955], [1.132157, 1.747548, 4.858652], [4.011157, 1.131452, 3.729168], [1.746843, 4.626548, 4.858652], [4.625843, 4.010452, 3.729168], [5.097884, -0.241511, 6.440865], [3.539116, 2.637489, 6.440865], [0.0, -0.0, -0.0], [2.879, 2.879, -0.0], [0.0, -0.0, 4.29391], [2.879, 2.879, 4.29391], [2.970021, -0.256322, 2.146955], [-0.091021, 2.622678, 2.146955], [2.787979, 0.256322, 6.440865], [0.091021, 3.135322, 6.440865]]}}], "superlattice": {"thicknesses_A": {"LaLuO₃": 23.6, "Sr₀.₅Pb₀.₅Zr₀.₇₅Ti₀.₂₅O₃": 26.5}, "atoms_held": [1, 3, 6, 8, 11, 14, 17, 20, 23, 26, 29, 31, 34, 36, 39, 42, 45, 48, 51, 53, 56, 59, 63, 66, 70, 73, 76, 79, 82, 85, 89, 92, 95, 98, 102, 105, 108, 111, 115, 118], "structure_before_relaxing_A": {"symbols": ["O", "O", "O", "O", "O", "O", "O", "O", "O", "O", "O", "O", "O", "O", "O", "O", "O", "O", "O", "O", "O", "O", "O", "O", "O", "O", "O", "O", "O", "O", "O", "O", "O", "Lu", "Lu", "Lu", "Lu", "Lu", "Lu", "Lu", "Lu", "Lu", "Lu", "Lu", "La", "La", "La", "La", "La", "La", "La", "La", "La", "La", "La", "O", "O", "O", "O", "O", "O", "O", "O", "O", "O", "O", "O", "O", "O", "O", "O", "O", "O", "O", "O", "O", "O", "O", "O", "O", "O", "O", "O", "O", "O", "O", "O", "O", "O", "O", "O", "O", "O", "O", "Zr", "Zr", "Zr", "Zr", "Zr", "Zr", "Zr", "Zr", "Zr", "Zr", "Ti", "Ti", "Ti", "Sr", "Sr", "Sr", "Pb", "Pb", "Pb", "Sr", "Sr", "Sr", "Sr", "Pb", "Pb", "Pb"], "cell": [[5.758, 0.0, 0.0], [0.0, 5.758, 0.0], [0.05459, -0.007787, 50.126577]], "positions": [[1.186747, 1.739761, 49.561835], [1.132157, 1.747548, 8.023078], [1.132157, 1.747548, 16.610897], [4.011157, 1.131452, 9.152561], [4.011157, 1.131452, 17.74038], [1.801433, 4.618761, 49.561835], [1.746843, 4.626548, 8.023078], [1.746843, 4.626548, 16.610897], [4.625843, 4.010452, 9.152561], [4.625843, 4.010452, 17.74038], [0.660116, 0.241511, 2.146955], [0.660116, 0.241511, 10.734774], [0.660116, 0.241511, 19.322593], [2.218884, 3.120511, 2.146955], [2.218884, 3.120511, 10.734774], [2.218884, 3.120511, 19.322593], [1.132157, 1.747548, 4.858652], [1.132157, 1.747548, 13.446471], [1.132157, 1.747548, 22.03429], [4.011157, 1.131452, 3.729168], [4.011157, 1.131452, 12.316987], [4.011157, 1.131452, 20.904806], [1.746843, 4.626548, 4.858652], [1.746843, 4.626548, 13.446471], [1.746843, 4.626548, 22.03429], [4.625843, 4.010452, 3.729168], [4.625843, 4.010452, 12.316987], [4.625843, 4.010452, 20.904806], [5.097884, 5.516489, 6.440865], [5.097884, 5.516489, 15.028684], [3.539116, 2.637489, 6.440865], [3.539116, 2.637489, 15.028684], [3.539116, 2.637489, 23.616503], [0.0, 0.0, -0.0], [5.758, 0.0, 8.587819], [5.758, 0.0, 17.175638], [2.879, 2.879, 8.587819], [2.879, 2.879, 17.175638], [5.758, 0.0, 4.29391], [5.758, 0.0, 12.881729], [5.758, 0.0, 21.469548], [2.879, 2.879, 4.29391], [2.879, 2.879, 12.881729], [2.879, 2.879, 21.469548], [2.970021, 5.501678, 2.146955], [2.970021, 5.501678, 10.734774], [2.970021, 5.501678, 19.322593], [5.666979, 2.622678, 2.146955], [5.666979, 2.622678, 10.734774], [5.666979, 2.622678, 19.322593], [2.787979, 0.256322, 6.440865], [2.787979, 0.256322, 15.028684], [0.091021, 3.135322, 6.440865], [0.091021, 3.135322, 15.028684], [0.091021, 3.135322, 23.616503], [1.202105, 1.684783, 25.337372], [1.218902, 1.682387, 33.494318], [1.235699, 1.679991, 41.651264], [4.037991, 1.159606, 25.866943], [4.054788, 1.15721, 34.023889], [4.071585, 1.154814, 42.180835], [4.033792, 1.160205, 0.211204], [1.728407, 4.597197, 25.444535], [1.745204, 4.594801, 33.601481], [1.762001, 4.592405, 41.758427], [4.564293, 4.07202, 25.974106], [4.58109, 4.069624, 34.131052], [4.597887, 4.067228, 42.287998], [4.560094, 4.072619, 0.318367], [0.37186, 0.075469, 27.703435], [0.388657, 0.073073, 35.860381], [0.405454, 0.070677, 44.017327], [2.562697, 2.889462, 27.770655], [2.579494, 2.887066, 35.927601], [2.596291, 2.88467, 44.084547], [1.439044, 1.54077, 30.012338], [1.455841, 1.538374, 38.169284], [1.472638, 1.535978, 46.32623], [4.186497, 1.382685, 29.523742], [4.203294, 1.380289, 37.680688], [4.220091, 1.377893, 45.837634], [1.596698, 4.371722, 29.944682], [1.613495, 4.369326, 38.101628], [1.630292, 4.36693, 46.258574], [4.344151, 4.213637, 29.456086], [4.360948, 4.211241, 37.613032], [4.377745, 4.208845, 45.769978], [5.394538, 5.681334, 23.608043], [5.411335, 5.678938, 31.764989], [5.428132, 5.676542, 39.921935], [5.444929, 5.674146, 48.078881], [3.220498, 2.864944, 31.697768], [3.237295, 2.862548, 39.854714], [3.254092, 2.860152, 48.01166], [5.762199, -0.000599, 25.655739], [5.778996, -0.002995, 33.812685], [5.795793, -0.005391, 41.969631], [2.883199, 2.878401, 25.655739], [2.899996, 2.876005, 33.812685], [2.916793, 2.873609, 41.969631], [2.879, 2.879, 0.0], [5.770597, -0.001797, 29.734212], [5.787394, -0.004193, 37.891158], [5.804191, -0.006589, 46.048104], [2.891597, 2.877203, 29.734212], [2.908394, 2.874807, 37.891158], [2.925191, 2.872411, 46.048104], [2.89797, 5.648039, 27.751802], [2.914767, 5.645643, 35.908748], [2.931564, 5.643247, 44.065694], [5.736111, 2.824722, 27.769906], [5.752908, 2.822326, 35.926852], [5.769705, 2.81993, 44.083798], [2.868428, 0.108763, 23.559676], [2.885225, 0.106367, 31.716622], [2.902022, 0.103971, 39.873568], [2.918819, 0.101575, 48.030514], [0.047084, 2.929684, 31.698518], [0.063881, 2.927288, 39.855464], [0.080678, 2.924892, 48.01241]]}, "structure_after_relaxing_A": {"symbols": ["O", "O", "O", "O", "O", "O", "O", "O", "O", "O", "O", "O", "O", "O", "O", "O", "O", "O", "O", "O", "O", "O", "O", "O", "O", "O", "O", "O", "O", "O", "O", "O", "O", "Lu", "Lu", "Lu", "Lu", "Lu", "Lu", "Lu", "Lu", "Lu", "Lu", "Lu", "La", "La", "La", "La", "La", "La", "La", "La", "La", "La", "La", "O", "O", "O", "O", "O", "O", "O", "O", "O", "O", "O", "O", "O", "O", "O", "O", "O", "O", "O", "O", "O", "O", "O", "O", "O", "O", "O", "O", "O", "O", "O", "O", "O", "O", "O", "O", "O", "O", "O", "Zr", "Zr", "Zr", "Zr", "Zr", "Zr", "Zr", "Zr", "Zr", "Zr", "Ti", "Ti", "Ti", "Sr", "Sr", "Sr", "Pb", "Pb", "Pb", "Sr", "Sr", "Sr", "Sr", "Pb", "Pb", "Pb"], "cell": [[5.758, 0.0, 0.0], [0.0, 5.758, 0.0], [0.05459, -0.007787, 50.126577]], "positions": [[1.154226, 1.863062, 49.955937], [1.132157, 1.747548, 8.023078], [1.135891, 1.741802, 16.600934], [4.011157, 1.131452, 9.152561], [4.010553, 1.133671, 17.745285], [1.990231, 4.723367, 49.911807], [1.746843, 4.626548, 8.023078], [1.741349, 4.623186, 16.606407], [4.625843, 4.010452, 9.152561], [4.617981, 4.016746, 17.760684], [0.627577, 0.213805, 2.187103], [0.660116, 0.241511, 10.734774], [0.65268, 0.240885, 19.313204], [2.280374, 3.085104, 2.123596], [2.218884, 3.120511, 10.734774], [2.212973, 3.113579, 19.31171], [1.136513, 1.751093, 4.849516], [1.132157, 1.747548, 13.446471], [1.054583, 1.786362, 21.965704], [4.020563, 1.143483, 3.718586], [4.011157, 1.131452, 12.316987], [3.984572, 1.115826, 20.911151], [1.747995, 4.626055, 4.85272], [1.746843, 4.626548, 13.446471], [1.66429, 4.557573, 22.00187], [4.629074, 4.012145, 3.728397], [4.625843, 4.010452, 12.316987], [4.60432, 3.997639, 20.964374], [5.092485, 5.514447, 6.449468], [5.097884, 5.516489, 15.028684], [3.542112, 2.63537, 6.440187], [3.539116, 2.637489, 15.028684], [3.444885, 2.740513, 23.644438], [0.055827, -0.057373, 0.056154], [5.758, 0.0, 8.587819], [5.754229, 0.002146, 17.173458], [2.879, 2.879, 8.587819], [2.876709, 2.877867, 17.17541], [5.744909, -0.002223, 4.309321], [5.758, -0.0, 12.881729], [5.769815, 0.001684, 21.437677], [2.89556, 2.884053, 4.299328], [2.879, 2.879, 12.881729], [2.836675, 2.862164, 21.453527], [2.954652, 5.524598, 2.121951], [2.970021, 5.501678, 10.734774], [2.965005, 5.497707, 19.322858], [5.682402, 2.609176, 2.141948], [5.666979, 2.622678, 10.734774], [5.655662, 2.628227, 19.348518], [2.783279, 0.256225, 6.440436], [2.787979, 0.256322, 15.028684], [0.096055, 3.133129, 6.438109], [0.091021, 3.135322, 15.028684], [0.069572, 3.152724, 23.529107], [1.197448, 1.667155, 25.239514], [1.218902, 1.682387, 33.494318], [1.195505, 1.716441, 41.689159], [4.006856, 1.138806, 25.979328], [4.054788, 1.15721, 34.023889], [4.0428, 1.142867, 42.153426], [4.051844, 1.264759, 0.541101], [1.606531, 4.484384, 25.291434], [1.745204, 4.594801, 33.601481], [1.756254, 4.608579, 41.77079], [4.551624, 4.063703, 25.958489], [4.58109, 4.069624, 34.131052], [4.584589, 4.078835, 42.276746], [4.529232, 4.057151, 0.588321], [0.388106, -0.15333, 27.696185], [0.388657, 0.073073, 35.860381], [0.371574, 0.185678, 44.02377], [2.596952, 2.943278, 27.788141], [2.579494, 2.887066, 35.927601], [2.57909, 2.896312, 44.073254], [1.507549, 1.492787, 29.962638], [1.455841, 1.538374, 38.169284], [1.447163, 1.560145, 46.287036], [4.219965, 1.374719, 29.538431], [4.203294, 1.380289, 37.680688], [4.19721, 1.420903, 45.790231], [1.619847, 4.349823, 29.983167], [1.613495, 4.369326, 38.101628], [1.601477, 4.385239, 46.230828], [4.376761, 4.204714, 29.470332], [4.360948, 4.211241, 37.613032], [4.287204, 4.280147, 45.863024], [5.244697, 5.57243, 23.63681], [5.424231, 5.591686, 31.757358], [5.428132, 5.676542, 39.921935], [5.439403, 5.998928, 48.057541], [3.252161, 2.861788, 31.71024], [3.237295, 2.862548, 39.854714], [3.205945, 2.773946, 48.036941], [5.711011, 0.068221, 25.623009], [5.778996, -0.002995, 33.812685], [5.782752, -0.023078, 41.966813], [2.892816, 2.885588, 25.65503], [2.899996, 2.876005, 33.812685], [2.931503, 2.872896, 41.968821], [2.850623, 2.896394, 0.017355], [5.770698, 0.082087, 29.724788], [5.787394, -0.004193, 37.891158], [5.802408, -0.106016, 46.062414], [2.85833, 2.919413, 29.730459], [2.908394, 2.874807, 37.891158], [2.957593, 2.81886, 46.047883], [2.890415, 5.687222, 27.827916], [2.914767, 5.645643, 35.908748], [2.926322, 5.614195, 44.051797], [5.694518, 3.044853, 27.781078], [5.752908, 2.822326, 35.926852], [5.885342, 2.681957, 44.078773], [2.803164, 0.205948, 23.574176], [2.884017, 0.132636, 31.733545], [2.902022, 0.103971, 39.873568], [2.941466, 0.035833, 47.930442], [-0.023149, 3.032848, 31.707163], [0.063881, 2.927288, 39.855464], [0.096501, 2.660214, 48.01926]]}}, "run_times": ["r²SCAN relaxation of a strained layer in the DFT code, 4 runs (20 atoms): 42 to 103 s each on 16 vCPUs (AMD EPYC).", "r²SCAN bands and permittivity of a strained layer in the DFT code, 2 runs (20 atoms): 245 to 309 s each on 16 vCPUs (AMD EPYC, Intel Xeon).", "r²SCAN, HSE06, dielectric-dependent hybrid and spin–orbit levels of a strained layer in the DFT code, 2 runs (20 atoms): 160 to 223 s each on 16 vCPUs (AMD EPYC).", "r²SCAN relaxation of the superlattice (120 atoms): 327 s on 16 vCPUs (AMD EPYC)."]}